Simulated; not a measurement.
{"property": "core-level binding energies and their shifts (XPS)", "surface": "Si(100)-(2×1), with one H on each dimer atom", "species": "What this step leaves on the surface.", "step": "Ligand exchange on a hydrogen-ended face, on Si(100)-(2×1), with one H on each dimer atom: Si(nPr)(OMe)₃ binds at Si–H and loses OMe as MeOH", "equation": "Si–H* + Si(nPr)(OMe)₃ → Si–Si(nPr)(OMe)₂* + MeOH", "notation": "A star marks what is bound to the surface. nPr is propyl and OMe is methoxo.", "molecules": ["Si(nPr)(OMe)₃, trimethoxy(propyl)silane", "MeOH, methanol"], "structure_from": "r²SCAN+rVV10 in our DFT code relaxed it, after a search with a learned potential. In that functional the step's energy is +0.62 eV, where a negative one is downhill. That doesn't show that the step occurs, and the product may have lower forms.", "series": ["Core levels after a step on several surfaces: Si(nPr)(OMe)₃ binds at X–H and loses OMe as MeOH, changing the surface", "Core levels after a step on Si(100)-(2×1), with one H on each dimer atom: Si(nPr)L₃ binds at Si–H and loses L as HL, changing the ligand L", "Core levels after a step on Si(100)-(2×1), with one H on each dimer atom: a precursor of Si binds at Si–H and loses OMe as MeOH, changing the rest of the precursor"], "slab": "The slab was cut from the bulk crystal, with 7 atomic layers and an H-capped back. The lowest 2 layers and their H are held. Here its cell has 57 Si, 36 H, 5 C and 2 O in all, on 1.18 nm², which makes 0.85 of the added species per nm². This is the flat monohydride, whereas a wafer that was last cleaned in HF is rougher and richer in H.", "definition": "A binding energy is the energy that takes one electron out of that atom's core shell, with the other electrons relaxed and the nuclei held, as in the main line of an X-ray photoelectron spectrum (XPS). It counts from the clean face's vacuum level, with the substrate's own lines held where they are on the clean face, as spectra are aligned in practice. A measured spectrum counts from the sample's Fermi level, and so lies several eV lower, so it's the distances between the lines here, the substrate's included, that compare with one. A shift is this line less the other, so that a positive one is a higher binding energy. Its initial-state part is the change in the depth of the shell's Kohn–Sham level without a hole, and its final-state part is the rest, which is negative where the hole is better screened. Satellites, multiplets and vibrations are left out.", "method": "Plane-wave PAW DFT in VASP 6.6.1, in r²SCAN, HSE06 and PBEsol, all on that one structure, with a cutoff of 450 eV, real-space projectors, Gaussian smearing of 0.05 eV, a shifted 2×2 mesh, and the Coulomb kernel cut off across the vacuum. The PAW files are Si_GW, H, C and O. Each energy is the difference of two self-consistent total energies, with and without the hole (ΔSCF). The hole is spherical and has no spin, and the rest of the core is frozen. The runs have no spin. The electron leaves the slab. Our own classical correction turns the thin slab, with a hole in every cell, into a thick solid with one hole. It treats the hole as a charge in a layered dielectric (after Komsa and Pasquarello, Phys. Rev. Lett. 110, 095505, 2013), whose permittivity is the slab's own answer to a field in r²SCAN. With a hole the bands' fillings are held, with few or no empty bands, so VASP's warnings of too few bands and of their order are expected. The energy is minimised until a step gains under 3 meV, or for at most 16 steps (twice, if those still gain over 30), in PBEsol from the ground state's orbitals, and then in each other functional from the last one's. That aims at the state which grows out of the ground state, though where the hole pulls an empty level down, electrons can drift into it. HSE06 took one point of that mesh, plus r²SCAN's change from there to the whole mesh. Charges are Bader's, from critic2, and count the hole's own. They're only a rough guide to a shift, since a hole makes its atom's basin swell, and the border between two atoms of one element moves easily. So a species' gain of Bader electrons overstates what the hole draws from the slab, most of all where its atom is bonded to the surface. A bond here is a distance within about 0.4 Å of the sum of two covalent radii. For H that is 0.3 Å, so a line's fragment may be named without an H that bridges to the surface.", "scale": "The calculation gives only differences, so each functional is made to match one measured line of each element, which no shift depends on: Si 2p3/2 at 107.1 eV in SiH4 gas (our estimate from the 107.3 eV that Ozaki et al., 2016 give for Si 2p, which we take for the doublet's centre); O 1s at 539.9 eV in H2O gas (as given by Ozaki et al., 2016); C 1s at 290.84 eV in CH4 gas (as given by Wang and Chong, 2025).", "known_errors": "Our lab check was on bare and ended faces of Si, Ge, diamond and SiC, small organic molecules on Si and Ge, and bare III–V faces. r²SCAN missed 31 measured shifts between two lines of one element in one sample by 0.12 eV on average, or 25% of their mean size (HSE06 by 0.12 eV and PBEsol by 0.14 eV), and by 0.6 at most, and had the right sign in 24 of the 25 of 0.2 eV or more. It missed 6 distances between lines of unlike elements by 0.17 eV on average, or 0.06% (HSE06 by 0.16 eV and PBEsol by 0.24 eV), and by 0.3 at most. In a change of those from one species or surface to another it missed by 0.23 eV, or 25% of the changes' mean size. That met our own marks. It had no case like this one, with such a species on this sort of substrate, so these values' errors may be larger. On the molecules by which we chose the PAW files, r²SCAN's shifts differed on average from those of all-electron PySCF, whose whole core relaxes, by 0.18 eV for Si (7%; 6 molecules; 0.11 eV in the final-state part alone), 0.03 eV for O (2%; 8 molecules; 0.05 eV in the final-state part alone) and 0.05 eV for C (1%; 10 molecules; 0.03 eV in the final-state part alone). In tests on a few insulators and semiconductors, a line moved by 0.03 eV on average and 0.16 at most with the holes twice as far apart, at the same coverage (21 holes, in PBEsol); by 0.03 eV on average and 0.10 at most with a thicker slab (9 holes, in PBEsol); by 0.01 eV on average and 0.08 at most with a finer k-mesh (15 holes, in PBEsol); by 0.03 eV on average and 0.13 at most with a cutoff of 600 eV and exact projectors (9 holes, in r²SCAN). No shift of a surface species from a free molecule was checked against measurements, and such a one also has the error of the face's vacuum level. The lines are for this coverage, and include the field of the species in the other cells. In three PBEsol tests outside metals, a quarter of the coverage moved a line by 0.14 to 0.37 eV, or 14 to 27% of the species' change to the vacuum level. A line also depends on its structure: bonds 0.02 Å shorter moved one molecule's Hf 4f by 0.22 eV.", "substrate": {"about": "Its own lines are of a hole on one atom near the clean slab's middle, which is only 4 Å under its outermost atoms, moved by their initial-state shifts to the mean of that element's atoms there.", "binding_energy_eV": {"Si 2p3/2": {"r²SCAN": 103.85, "HSE06": 103.91, "PBEsol": 103.99}}, "standard_deviation_of_those_atoms'_levels_in_r²SCAN_eV": {"Si": 0.17}, "electronic_permittivity_in_the_slab's_middle_in_r²SCAN": 11.2, "change_of_the_vacuum_level_from_the_clean_face's_in_r²SCAN_eV": -0.36}, "lines": [{"line": "Si 2p3/2", "atom": "Si1", "which_is": "Si in C5H13O2Si, bonded to 2 O and C, and to Si of the surface", "atoms_like_it_with_itself": 1, "bond_lengths_ang": {"O": [1.64, 1.65], "C": [1.86], "surface Si": [2.36]}, "height_over_the_clean_face's_outermost_heavy_atom_ang": 2.2, "binding_energy_eV": {"r²SCAN": 105.51, "HSE06": 105.54, "PBEsol": 105.45}, "shifts": [{"from": "the substrate's own line", "eV": {"r²SCAN": 1.66, "HSE06": 1.63, "PBEsol": 1.46}, "initial-state_part_in_r²SCAN_eV": 0.39, "final-state_part_in_r²SCAN_eV": 1.27}, {"from": "free Si(nPr)(OMe)3's Si bonded to 3 O and C", "eV": {"r²SCAN": -1.62, "HSE06": -1.63, "PBEsol": -1.58}, "initial-state_part_in_r²SCAN_eV": 0.44, "final-state_part_in_r²SCAN_eV": -2.06}], "in_r²SCAN": {"bader_charge_without_and_with_the_hole_e": [2.4, 1.68], "species'_gain_of_bader_electrons_with_the_hole": 0.88, "correction_for_the_hole's_images_already_included_eV": 2.87}}, {"line": "O 1s", "atom": "O2", "which_is": "O in C5H13O2Si, bonded to C and Si", "atoms_like_it_with_itself": 2, "bond_lengths_ang": {"C": [1.42], "Si": [1.65]}, "height_over_the_clean_face's_outermost_heavy_atom_ang": 2.1, "binding_energy_eV": {"r²SCAN": 536.71, "HSE06": 536.66, "PBEsol": 536.75}, "shifts": [{"from": "free Si(nPr)(OMe)3's O bonded to C and Si", "eV": {"r²SCAN": -1.08, "HSE06": -1.1, "PBEsol": -1.14}, "initial-state_part_in_r²SCAN_eV": 0.58, "final-state_part_in_r²SCAN_eV": -1.66}], "in_r²SCAN": {"bader_charge_without_and_with_the_hole_e": [-1.39, -0.8], "species'_gain_of_bader_electrons_with_the_hole": 0.56, "correction_for_the_hole's_images_already_included_eV": 2.95}}, {"line": "C 1s", "atom": "C3", "which_is": "C in C5H13O2Si, bonded to 3 H and O", "atoms_like_it_with_itself": 2, "bond_lengths_ang": {"H": [1.09, 1.09, 1.1], "O": [1.42]}, "height_over_the_clean_face's_outermost_heavy_atom_ang": 2.2, "binding_energy_eV": {"r²SCAN": 290.91, "HSE06": 290.92, "PBEsol": 290.79}, "shifts": [{"from": "free Si(nPr)(OMe)3's C bonded to 3 H and O (the mean of 3 such atoms, at 292.16 eV in r²SCAN, which lie from 292.09 to 292.29)", "eV": {"r²SCAN": -1.25, "HSE06": -1.27, "PBEsol": -1.31}, "initial-state_part_in_r²SCAN_eV": 0.44, "final-state_part_in_r²SCAN_eV": -1.69}], "in_r²SCAN": {"bader_charge_without_and_with_the_hole_e": [0.48, -0.58], "species'_gain_of_bader_electrons_with_the_hole": 0.34, "range_of_the_like_atoms'_initial-state_shifts_from_this_one_eV": [0.0, 0.05], "correction_for_the_hole's_images_already_included_eV": 2.89}}, {"line": "C 1s", "atom": "C4", "which_is": "C in C5H13O2Si, bonded to 2 H, C and Si", "atoms_like_it_with_itself": 1, "bond_lengths_ang": {"H": [1.1, 1.1], "C": [1.53], "Si": [1.86]}, "height_over_the_clean_face's_outermost_heavy_atom_ang": 3.5, "binding_energy_eV": {"r²SCAN": 288.84, "HSE06": 288.87, "PBEsol": 288.91}, "shifts": [{"from": "free Si(nPr)(OMe)3's C bonded to 2 H, C and Si", "eV": {"r²SCAN": -0.94, "HSE06": -0.96, "PBEsol": -0.99}, "initial-state_part_in_r²SCAN_eV": 0.49, "final-state_part_in_r²SCAN_eV": -1.43}], "in_r²SCAN": {"bader_charge_without_and_with_the_hole_e": [-0.69, -1.39], "species'_gain_of_bader_electrons_with_the_hole": 0.51, "correction_for_the_hole's_images_already_included_eV": 3.12}}, {"line": "C 1s", "atom": "C5", "which_is": "C in C5H13O2Si, bonded to 2 H and 2 C", "atoms_like_it_with_itself": 1, "bond_lengths_ang": {"H": [1.09, 1.1], "C": [1.52, 1.53]}, "height_over_the_clean_face's_outermost_heavy_atom_ang": 3.2, "binding_energy_eV": {"r²SCAN": 289.54, "HSE06": 289.55, "PBEsol": 289.55}, "shifts": [{"from": "free Si(nPr)(OMe)3's C bonded to 2 H and 2 C", "eV": {"r²SCAN": -1.03, "HSE06": -1.05, "PBEsol": -1.09}, "initial-state_part_in_r²SCAN_eV": 0.38, "final-state_part_in_r²SCAN_eV": -1.41}], "in_r²SCAN": {"bader_charge_without_and_with_the_hole_e": [0.05, -1.08], "species'_gain_of_bader_electrons_with_the_hole": 0.31, "correction_for_the_hole's_images_already_included_eV": 3.12}}, {"line": "C 1s", "atom": "C6", "which_is": "C in C5H13O2Si, bonded to 3 H and C", "atoms_like_it_with_itself": 1, "bond_lengths_ang": {"H": [1.09, 1.09, 1.09], "C": [1.52]}, "height_over_the_clean_face's_outermost_heavy_atom_ang": 4.1, "binding_energy_eV": {"r²SCAN": 289.62, "HSE06": 289.62, "PBEsol": 289.6}, "shifts": [{"from": "free Si(nPr)(OMe)3's C bonded to 3 H and C", "eV": {"r²SCAN": -0.8, "HSE06": -0.82, "PBEsol": -0.85}, "initial-state_part_in_r²SCAN_eV": 0.36, "final-state_part_in_r²SCAN_eV": -1.16}], "in_r²SCAN": {"bader_charge_without_and_with_the_hole_e": [-0.01, -1.12], "species'_gain_of_bader_electrons_with_the_hole": 0.28, "correction_for_the_hole's_images_already_included_eV": 3.31}}, {"line": "Si 2p3/2", "atom": "Si7", "which_is": "surface Si bonded to 3 Si, and to Si of the species", "atoms_like_it_with_itself": 1, "bond_lengths_ang": {"Si": [2.36, 2.36, 2.41], "species Si": [2.36]}, "height_over_the_clean_face's_outermost_heavy_atom_ang": 0.0, "binding_energy_eV": {"r²SCAN": 103.81, "HSE06": 103.89, "PBEsol": 103.96}, "shifts": [{"from": "the substrate's own line", "eV": {"r²SCAN": -0.04, "HSE06": -0.02, "PBEsol": -0.03}, "initial-state_part_in_r²SCAN_eV": -0.17, "final-state_part_in_r²SCAN_eV": 0.13}], "in_r²SCAN": {"bader_charge_without_and_with_the_hole_e": [-0.02, -1.5], "correction_for_the_hole's_images_already_included_eV": 2.53}}], "agreement_of_the_functionals": {"shifts_whose_sign_they_agree_on": 7, "shifts_whose_sign_they_disagree_on": 0, "other_shifts_within_0.1_eV_of_zero_in_one_or_more": 1, "their_mean_span": "0.07 eV, or 6% of the shifts' mean size"}, "clean_face's_top_atoms'_binding_energies_in_r²SCAN_eV": ["Si bonded to H and 3 Si, 0.0 Å deep: 104.12", "Si bonded to 4 Si, 1.2 Å deep: 103.87"], "structure": {"about": "In Å, with z along the outward normal. The atoms with lines are numbered, and the rest of the species and the slab's nearest atoms follow.", "cell_ang": [[10.872, 0.0, 0.0], [0.0, 10.872, 0.0], [0.0, 0.0, 25.0]], "atoms": ["Si1 0.00 0.00 0.00", "O2 -0.05 1.64 -0.11", "C3 -2.70 -0.26 0.00", "C4 1.24 -0.61 1.24", "C5 2.67 -0.12 1.01", "C6 3.70 -0.82 1.89", "Si7 0.54 -0.63 -2.20", "H 4.70 -0.43 1.71", "H 3.46 -0.68 2.94", "H 3.71 -1.89 1.68", "H 2.72 0.96 1.17", "H 2.94 -0.27 -0.04", "H 1.22 -1.71 1.21", "H 0.90 -0.34 2.25", "O -1.43 -0.60 0.53", "H -2.68 -0.21 -1.10", "H -3.42 -1.02 0.30", "H -3.03 0.72 0.37", "C -0.28 2.47 1.02", "H -0.53 3.47 0.67", "H -1.10 2.09 1.64", "H 0.62 2.53 1.64", "Si -1.22 -1.57 -3.45", "Si 1.48 1.14 -3.45", "H -2.81 2.76 -0.84", "Si 2.25 -2.34 -2.24", "H -2.52 -3.03 -0.84", "H -0.06 -5.43 -0.85", "H 2.91 2.50 -0.85", "H -5.51 0.02 -0.85", "H 2.64 -2.75 -0.86", "Si -5.89 0.39 -2.24", "Si -4.10 1.31 -3.45", "Si 3.27 2.09 -2.24", "Si -2.15 -3.37 -2.24", "Si -3.17 3.11 -2.24", "Si 2.77 -0.13 -4.94", "Si 0.05 -2.85 -4.95", "Si -2.66 -0.13 -4.69"]}, "run_times": ["the ground state of a slab in VASP, in PBEsol and then r²SCAN, with its answer to a field (100 atoms): 921 s on 16 vCPUs (AMD EPYC).", "the ground state of a slab in VASP, in PBEsol and then r²SCAN and then HSE06 (100 atoms): 809 s on 16 vCPUs (AMD EPYC).", "a core hole of a slab in VASP, in PBEsol and then r²SCAN, 7 runs (100 atoms): 200 to 412 s each on 16 vCPUs (AMD EPYC, Intel Xeon).", "a core hole of a slab in VASP, in PBEsol and then r²SCAN and then HSE06, 7 runs (100 atoms): 283 to 483 s each on 16 vCPUs (AMD EPYC, Intel Xeon)."]}